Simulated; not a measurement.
{"formula": "Ra2AmS6", "space_group": "P4_2/nmc", "property": "electric field gradients and quadrupole couplings", "method": {"name": "r²SCAN+rVV10", "program": "dft", "known_error": "In our tests on 74 crystals, none a known magnet or with a U, 83 quadrupole couplings lay typically 10% from the measured ones, but small ones can be far off, and in four salts with nearly degenerate d orbitals Fe's Mössbauer splittings were mostly 1.6 to 3 times too large."}, "notes": ["The gradients are for atoms at rest. Vzz is the tensor's principal value of largest size. A coupling is the size of eQVzz/h, for the isotope's tabulated quadrupole moment Q (Stone, IAEA, INDC(NDS)-0833, 2021). A site's number counts its element's sites in the structure's order.", "Spin–orbit coupling is left out, which can move the gradients at and beside Am. In our tests it moved some heavy elements' by next to nothing, and Bi's in Bi₂Se₃ by over half.", "We haven't compared a gradient at Ra with measurement, so the known error doesn't cover it.", "The gradients are those of the magnetic state, whose order, uneven filling of the orbitals or slight distortion can give a site a gradient or an asymmetry that the structure's symmetry forbids. Where it makes a site's atoms differ, the largest is given. An NQR line leaves out the hyperfine field of that order, which would split it.", "The remaining notes are on the crystal's structure and ground state.", "Nearly all the compounds of Am and Ra from which the hull is built are copies of like elements' compounds, so a missing competing phase is likelier than usual.", "A partly filled 5f shell has several states in r²SCAN, and a calculation can end in one that is up to 0.1 eV per atom above the lowest, with another gap and another ranking of the magnetic orders. In our tests against measurement, r²SCAN bound trivalent americium too weakly, by about 0.8 eV for each Am atom, and tetravalent by 0.4. So it can make americium divalent where it really isn't.", "The ground state's moments on americium are the spins alone, without the orbital moments that spin–orbit coupling brings. In trivalent americium, the usual kind, the orbital moment cancels the spin, so americium may really have no moment.", "r²SCAN puts the filled 5f levels of americium too high and the empty ones too low, so the real gap may be much wider than r²SCAN's.", "The ground state's two gaps alone don't show whether spin–orbit coupling has inverted the bands.", "r²SCAN+rVV10 can choose the wrong magnetic order, or give one to a crystal that really has none."], "caution": "The crystal's structure or ground state is in some doubt; see the notes after the results.", "structure": {"origin_choice": 2, "cell": {"a": 5.514, "c": 16.05}, "sites": [["Ra", "4c", 0.75, 0.25, 0.1185], ["Am", "2a", 0.75, 0.25, 0.75], ["S", "4d", 0.25, 0.25, 0.2332], ["S", "8g", 0.25, 0.5629, 0.4163]], "relaxed_in": "r²SCAN+rVV10", "starting_structure": "a guess, made by putting other elements into another crystal's structure, with its cell estimated from like compounds, by learned potentials and a fit to DFT's volumes"}, "values": {"sites": {"Ra": {"Vzz_1e21_V_per_m2": 14.2, "asymmetry": 0.06}, "Am": {"Vzz_1e21_V_per_m2": null}, "S1": {"Vzz_1e21_V_per_m2": -1.48, "asymmetry": 0.09, "Vzz_axis": "at right angles to c", "isotope": "33S", "quadrupole_coupling_size_MHz": 2.49, "highest_NQR_line_MHz": 1.24}, "S2": {"Vzz_1e21_V_per_m2": 24.6, "asymmetry": 0.41, "Vzz_axis": "at right angles to c (towards a neighbouring S)", "isotope": "33S", "quadrupole_coupling_size_MHz": 41.3, "highest_NQR_line_MHz": 21.2}}}, "ground_state": {"method": "r²SCAN+rVV10", "program": "dft", "energy_above_hull_meV_per_atom": 17, "magnetic_order": "ferromagnetic", "kind_of_order_is_decided_in_this_method": false}, "notes_on_the_results": {"notes": ["In 10²¹ V/m², Vzz comes out as +16.3 (asymmetry 0.00) at Am. That isn't given as a value, since the f shell may be partly filled, and this calculation can't be relied on for which of its orbitals are filled.", "By Löwdin's projections, S1's p orbital along the axis of Vzz holds 1.58 electrons, and the two across it 1.52 each on average; S2's p orbital along the axis of Vzz holds 1.05 electrons, and the two across it 1.67 each on average. These counts move charge from anions to cations, so they compare only between sites with like neighbours, and to about 0.03 electron. In our tests such counts followed large changes of a gradient, but not always those of about 10%.", "The remaining notes are on the crystal's structure and ground state.", "The magnetic order is undecided, since the lowest states are too close to rank with confidence."]}, "run_times": {"this_property": ["r²SCAN+rVV10 single point with electric field gradients (18 atoms, 100 k-points, spin-polarised): 46 s on 16 vCPUs (Intel Xeon).", "r²SCAN+rVV10 single point (18 atoms, 100 k-points, spin-polarised): 56 s on 16 vCPUs (Intel Xeon).", "Together these used 27 vCPU-minutes."]}}